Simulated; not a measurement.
{"formula": "ICl3", "space_group": "P2_1/c", "property": "point defect", "of": {"defect": "O on Cl's site", "site": ["Cl", "4e", 0.2517, 0.7474, 0.3042]}, "method": {"name": "r²SCAN+rVV10 supercell at one k-point, searched from several starting structures in PBEsol, corrected for its size, and set against HSE06's band edges", "program": "VASP 6.6.1, with our DFT code for the band edges and the permittivity, and pydefect 0.10.1 for the correction", "known_error": "Twenty-four acceptors' levels were 0.26 eV from measured ones on average, and mostly too deep, and localised holes were up to 0.8 eV too deep; formation energies were 0.5 eV off for Schottky and Frenkel pairs, nearly all in halides, and a like calculation of neutral oxygen vacancies was 0.8 eV off."}, "notes": ["The remaining notes are on the crystal's structure and ground state.", "The gap of a halide in r²SCAN+rVV10 is typically 25 to 35% too narrow, by our tests."], "caution": "Some of these results are doubtful; see the notes after them.", "structure": {"cell": {"a": 5.685, "b": 12.338, "c": 7.247, "beta": 108.73}, "sites": [["I", "4e", 0.0509, 0.1597, 0.0186], ["Cl", "4e", 0.2517, 0.7474, 0.3042], ["Cl", "4e", 0.2936, 0.0775, 0.3212], ["Cl", "4e", 0.2935, 0.0869, 0.8313]], "relaxed_in": "r²SCAN+rVV10", "starting_structure": "a guess, made by putting other elements into another crystal's structure, and relaxing or resizing it with learned potentials"}, "values": {"host_band_gap_eV": 2.89, "stable_charges": [1, 0, -1], "transition_levels": [{"charges": "+1/0", "above_valence_band_eV": null, "below_conduction_band_eV": null}, {"charges": "0/-1", "above_valence_band_eV": 1.57, "below_conduction_band_eV": 1.31, "kind": "hole localised at the defect"}], "formation_energy_with_fermi_level_at_valence_band_top_eV": {"+1": 1.3, "0": 1.79, "-1": 3.37}, "formation_energy_with_fermi_level_in_mid_gap_eV": 1.79, "growth_for_these_energies": {"chemical_potentials_from_elements_at_0_K_eV": {"O": -1.1, "Cl": -0.12}, "in_equilibrium_with": ["I₂ gas at 1000 K and 1 bar", "O₂ gas at 1000 K and 1 bar"]}, "unpaired_electrons": {"+1": 0, "0": 1, "-1": 0}, "capture_of_a_carrier": {"charge_before": 0, "captures": "electron", "zero_phonon_line_eV": 1.31, "relaxation_energy_eV": 0.76, "mean_phonon_energy_meV": 38, "huang_rhys_factor": 19.8, "classical_barrier_to_nonradiative_capture_eV": 0.1, "emission_peak_if_radiative_eV": 0.55, "emission_width_at_300_K_eV": 0.51}}, "ground_state": {"method": "r²SCAN+rVV10", "program": "our DFT code", "energy_above_hull_meV_per_atom": 0, "magnetic_order": "none"}, "notes_on_the_results": {"notes": ["Charges from +1 to −1 were calculated, in a supercell of 48 atoms whose images lie 10.5 Å apart. There, at one mean-value k-point, away from Γ, VASP relaxed eleven defect structures with PBEsol, and then, with r²SCAN+rVV10, the best at each charge that the defect held. A relaxation stops, often at its first step in the second functional, once it is predicted to gain under 4 meV more in the first or 8 meV in the second, and that gain is counted. One that runs out of steps may have up to 50 meV left. The size correction (after Kumagai and Oba) uses a static permittivity of 4.5 to 11.6 by axis. Of three sites it is on the one that is lowest at a charge of −1, by 0.46 and 0.52 eV in PBEsol. Its other charges were started only there, and on another site its levels may differ.", "Aligned by the mean electrostatic potential, HSE06's valence-band top lies 0.50 eV below r²SCAN+rVV10's, and its conduction-band bottom 0.27 eV above r²SCAN+rVV10's, whose gap is 2.12 eV with the supercell's settings. These values leave out spin–orbit coupling, which narrows the ground state's gap by 0.02 eV. Unless it is said below, a deep level stays put while those edges move, so its depth changes by that edge's shift.", "The level (+1/0) isn't settled, since if the localised hole comes out too deep, it comes out too near the valence band. The crossing (+1/−1) doesn't depend on that, and lies 1.04 eV above the valence-band top. At the level (0/−1) the hole is localised on and around one I (one with 3 Cl and 1 O neighbours). Its energy is taken from the orbital that it empties, in the distorted cell with that orbital filled, since r²SCAN would spread it out, and moves with the valence-band top from r²SCAN to HSE06.", "At a charge of −1, it has 2 I at 2.04 Å, where Cl had 2 I at 2.68 Å, and lies 0.6 Å off the site. At a charge of +1, it has 2 I at 1.78 to 2.56 Å, where Cl had 2 I at 2.68 Å, and lies 0.9 Å off the site, and one Cl atom has moved 1.0 Å towards the defect's site. At a charge of 0 the defect has the localised hole. 36% of its orbital is on one I, with 24% on one O and 30% in all on two Cl nearby. The I's bond to O, of 2.04 Å, shortens by 0.13 Å, and its 3 bonds to Cl, of 2.39 to 2.81 Å, shorten by between 0.01 and 0.10 Å. The I moves 0.24 Å relative to those neighbours. Another bond of 2.04 Å, between one I and one O, lengthens by 0.21 Å.", "By these energies the crystal can't form from Cl₂ and I₂ at 1000 K and 1 bar (−1.20 eV for Cl and −1.06 eV for I), so the growth that needs the least of those gases is taken, whether or not it is the best.", "At a charge of 0 the defect can capture an electron from the conduction-band bottom, which frees 1.31 eV. The atoms then move, by 4.1 amu^½ Å in mass-weighted distance, and give 0.76 eV to phonons, so the emission peaks at 0.55 eV. Of that relaxation, 0.15 eV is the correction for the cell's size, mostly for the ions' polarisation beyond it. The motion and its forces are only those within the cell. By the forces that set off that motion, the phonons' mean energy is 38 meV, and so the Huang–Rhys factor is 20. That makes the band 0.40 eV wide at half its height in the cold, and 0.51 eV at 300 K. The two states' parabolas cross 0.10 eV up, which is the classical barrier to capture without light. Any error in HSE06's gap passes into these energies. Stiff modes rule the phonons' mean energy, so the Huang–Rhys factor is a lower bound. The electron is taken from its band's edge, though by this method it first traps itself in this crystal, by 0.67 eV, which would lower the zero-phonon line by as much. In our tests in GaN, this method's emission peaks were 0.15 to 0.9 eV too low.", "By this method a hole also traps itself in the perfect crystal, by perhaps 0.30 eV, so no more than the rest of its depth binds it to the defect.", "These numbers aren't settled, and are only for information. Counted from the valence-band top, the runs put the level (+1/0) at 0.50 eV.", "Only the nearest neighbours are listed, so longer bonds may be left out. HSE06 often makes so wide a gap too narrow, by a few tenths of an eV or, in the widest, by over 2 eV, so levels may lie further from one edge or both than is given, and one just inside the true gap may be missed. The edges' error also passes into the formation energies of charged states, and of those with a shallow or localised carrier."]}, "run_times": {"this_property": ["Our DFT code, r²SCAN single point (16 atoms, 24 k-points): 18 s on 4 vCPUs (Intel Xeon).", "Our DFT code, r²SCAN single point (16 atoms, 90 k-points): 13 s on 16 vCPUs (Intel Xeon).", "Our DFT code, r²SCAN single point with band energies, 4 runs (16 atoms, 24 k-points): from 7 s (bands at 42 k-points) to 12 s (bands at 72 k-points) on 16 vCPUs (Intel Xeon), summing to 37 s.", "Our DFT code, r²SCAN single point with band energies, 3 runs (16 atoms): from 28 s to 29 s (both of those: 24 k-points, bands at 15 k-points) on 4 vCPUs (Intel Xeon), summing to 85 s.", "Our DFT code, HSE06 single point with band energies (16 atoms, 24 k-points, bands at 4 k-points): 95 s on 32 vCPUs (Intel Xeon).", "Our DFT code, r²SCAN DFPT Γ-point phonons, permittivity and Born charges with their ground state (16 atoms, 40 k-points, further k-points of its own for the field's response): 80 s on 16 vCPUs (Intel Xeon).", "pydefect, finite-size charge corrections, 17 runs: 2 to 3 s each on 4 vCPUs (AMD EPYC), summing to 35 s.", "Its runs, timed or not, include those on the perfect crystal, and any on an element, but not those behind its hull of competing phases."]}}